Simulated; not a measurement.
{"formula": "NaEuSiO4", "space_group": "Pnma", "property": "orbital make-up of the electronic states", "method": {"name": "r²SCAN, with Löwdin's projections of the states", "program": "our DFT code", "known_error": "In our tests on 61 crystals, our DFT code and VASP agreed within 0.05 eV on a centre and 1 point on a share nine times in ten, but another choice of orbitals often changes a share by 10 to 60% of itself, and typically moves a centre by 0.1 eV, or by 0.3 for an early metal's d and 0.7 for a metal's p."}, "notes": ["Our DFT code projects the states on free atoms' orbitals, made orthogonal by Löwdin's method, and our own script averages over energy, so counts and shares are approximate.", "A shell's centre is the mean energy of the middle 80% of its filled states, over all its element's atoms, and its marks are the means around their 10% and 90% points. Its count includes its share of the bonds, so a formally empty shell has one too.", "What a shell has below the lowest energy that is counted, as in the 2s bands of N, O and F, is left out, so its count can be short.", "Energies are from the valence-band top, and states are counted down to −12 eV. A shell may have gaps between its marks, so its centre is a mean and needn't be a level. Weight in a distant band can pull a mark far out, and the centre too.", "The shares of the highest filled and the lowest empty state are means over any states that are degenerate with them. Those within 0.3 eV can differ, since a flatter band nearby can outweigh that state.", "The rest of the states lies in shells that aren't named, such as most elements' outer s, or in no orbital, as between the atoms. Most metals' empty p shells aren't projected on, so their neighbours' counts and shares take in part of that weight.", "The d shell of Eu is wide enough to take in part of the neighbours' states, so its weight in the filled states can be too high.", "These states are calculated without spin–orbit coupling, which would split Eu 4f.", "The remaining notes are on the crystal's structure and ground state.", "r²SCAN puts Eu's filled 4f levels too high, which narrows the gap of a compound of divalent Eu or closes it, and its volume can be 5% too small. It also binds trivalent Eu too weakly, by about 0.6 eV for each Eu atom beyond its usual error, in our test against measurement.", "Beside the open 4f shell of trivalent Ce, Eu or Yb, the gap in r²SCAN usually opens at the 4f levels, and was 4 to 8 times too narrow in our tests on five oxides.", "r²SCAN can choose the wrong magnetic order, or give one to a crystal that really has none."], "caution": "The crystal's structure or ground state is in some doubt; see the notes after the results.", "structure": {"cell": {"a": 11.26, "b": 6.59, "c": 5.122}, "sites": [["Na", "4a", 0, 0, 0], ["Eu", "4c", 0.2193, 0.25, 0.4859], ["Si", "4c", 0.404, 0.25, 0.9319], ["O", "4c", 0.0396, 0.25, 0.6778], ["O", "4c", 0.3942, 0.25, 0.2468], ["O", "8d", 0.1662, 0.5559, 0.2961]], "relaxed_in": "r²SCAN", "starting_structure": "a guess, made by putting other elements into another crystal's structure, and relaxing or resizing it with learned potentials"}, "values": {"filled_shells": {"Eu 5d": {"electrons_per_atom": 1.1, "centre_eV": -3.07, "lower_mark_eV": -5.0, "upper_mark_eV": -1.3}, "Eu 4f": {"electrons_per_atom": 6.2, "centre_eV": -0.95, "lower_mark_eV": -2.0, "upper_mark_eV": -0.3}, "Si 3p": {"electrons_per_atom": 0.9, "centre_eV": -4.03, "lower_mark_eV": -4.5, "upper_mark_eV": -2.7}, "O 2p": {"electrons_per_atom": 5.0, "centre_eV": -2.46, "lower_mark_eV": -4.8, "upper_mark_eV": -0.9}}, "shares_within_0.3_eV_of_the_valence_band_top_percent": {"Eu 4f": 70, "O 2p": 27, "Eu 5d": 1, "the rest": 2}, "shares_within_0.3_eV_of_the_conduction_band_bottom_percent": {"Eu 4f": 86, "O 2p": 12, "Eu 5d": 1, "the rest": 2}, "shares_of_the_highest_filled_state_percent": {"O 2p": 55, "Eu 4f": 43, "the rest": 2}, "shares_of_the_lowest_empty_state_percent": {"Eu 4f": 91, "O 2p": 7, "the rest": 2}, "other_spins_edge_below_the_valence_band_top_eV": 0.55, "other_spins_edge_above_the_conduction_band_bottom_eV": 3.77, "top_and_bottom_have_opposite_spins": false}, "ground_state": {"method": "r²SCAN", "program": "our DFT code", "energy_above_hull_meV_per_atom": 0, "magnetic_order": "ferromagnetic"}, "notes_on_the_results": {"notes": ["The remaining notes are on the crystal's structure and ground state.", "Learned potentials relaxed some other structures of this formula and put them higher, and DFT didn't calculate them, so one may still be lower.", "Its Eu has a moment of about 6 μB, which marks it as trivalent, or nearly so. The real trivalent ion has no moment in its ground state, since its orbital moment, which is left out here, cancels its spin. r²SCAN also puts its one empty majority-spin 4f level at or just above the Fermi level, which closes any real gap or makes it far too narrow."]}, "run_times": {"this_property": ["Our DFT code, r²SCAN single point with density of states (28 atoms, 90 k-points, 495-point k-mesh for the density of states, spin-polarised): 85 s on 16 vCPUs (AMD EPYC)."]}}